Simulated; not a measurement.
{"material": "amorphous SiO₂/largely crystalline HfO₂ with an oxide layer of 50% Ga and 50% Sn", "family": "dipole layers between amorphous silica and largely crystalline hafnia", "design": {"dopant": "Sn", "codopant": "Ga", "share": 50}, "added_cations_1e14_per_cm2": {"Ga": 3.63, "Sn": 3.63}, "method": "Learned potentials made this structure. NEP89 quenched the two films, and PET-MAD relaxed them, and then, with every mass set to 25 u, melted the middle of the stack at 5000 K, held it at 3200 K for 4.5 ps, cooled it to 1400 K in 9 ps and then to 100 K, and relaxed it. r²SCAN at 500 eV (PAW, Γ point, dipole correction) then relaxed it for up to 12 steps, towards 0.12 eV/Å. Atoms tagged 0 stayed where the potentials put them, and those tagged 2 moved as one body. The undoped stacks' and crystalline oxides' values were calculated beforehand in the DFT code, with the same PAW files. A threshold shift is the vacuum step of a blank, which is the same stack with a layer of HfO₂, less this stack's.", "check_against_measurements": "This method missed its check: for six elements, differences between mean shifts were 0.32 V off, where 0.25 was allowed and predicting no change gives 0.44. That supports a large change's direction, and not its size. The other quantities are unchecked. No measured shift was compared for Ga. No measured shift was compared for Sn.", "limits": "There is no silicon channel, gate metal or fixed charge, and the layer was put at the interface by hand. The potentials have no explicit long-range electrostatics. PET-MAD's energies favour large dipoles more than r²SCAN's do, so it probably exaggerates differences between layers. The slab's free faces can set its gap. The melt's height is fixed by an assumed volume for each oxide, which the added thickness mostly repeats.", "note": "This is one small glass. Its step scatters from glass to glass by 0.6 to 1.2 V, depending on the layer, so only the mean of many is a prediction. A state's shares are as the DFT code divides it among the atoms, and another division would give other shares.", "zero_of_the_shifts": "The blank only adds HfO₂ to HfO₂, which should shift nothing, yet its vacuum step lies 0.26 ± 0.05 V from that of the stack with no layer, for an unknown cause. So the zero of these shifts is unsure by about that much, and those from the blank were mostly more negative than the measured ones.", "threshold_shift_of_all_cells_V": {"mean": 0.035, "standard_error": 0.071, "cells": 122, "mean_from_the_stack_with_no_layer": 0.296}, "r2SCAN": {"vacuum_step_hafnia_less_silica_eV": -1.919, "slab_gap_eV": 2.881, "highest_filled_state_shares": {"O": 0.96, "Si": 0.0, "Hf": 0.04, "Sn": 0.01, "Ga": 0.0}, "lowest_empty_state_shares": {"O": 0.57, "Si": 0.02, "Hf": 0.08, "Sn": 0.31, "Ga": 0.02}, "threshold_shift_V": 0.142, "largest_force_left_eV_per_angstrom": 0.228, "dopants": {"Ga": {"effective_coordination_number": 4.19, "oxygen_bond_angstrom": 1.891, "share_of_its_oxygens_on_Si": 0.24, "share_of_its_oxygens_on_Hf": 0.88}, "Sn": {"effective_coordination_number": 5.08, "oxygen_bond_angstrom": 2.068, "share_of_its_oxygens_on_Si": 0.24, "share_of_its_oxygens_on_Hf": 0.76}}, "Si_O_Si_bridges": 43, "oxygens_on_one_Si": 10, "O_O_bonds": 0}, "structure_from_the_learned_potentials": {"cell_angstrom": [10.5, 10.5, 29.0], "elements": "O O Si O Si Si Si O O O O Si O O O O O O O Si O Si O Si O Si Si O O Si O Si O O O O O Si O O Si O Si Si O O Si O O O O Si Si O O O Si O Si O O O O O O O O Si O Si Si O O O O O Hf O O Hf Hf Hf O O Hf O O O O O Hf O O Hf Hf Hf Hf O O O O O Hf O Hf O O O Hf O O O O O O O Hf Hf Hf Hf Hf O Hf Hf O O O O O O Hf O O Hf O O O Hf O O Hf O O O O O O Sn Ga Ga O O O Ga Sn O O Sn O O O O Ga O Sn O", "tags": "1010111001001001011010101001001001000011101110100000010011100111011000101121211111112112222112121211112112212112222211111121211111112111122111111111111111111111111111", "positions_angstrom": [[0.104, 9.147, 12.695], [4.858, 1.587, 7.593], [4.736, 6.538, 9.523], [4.294, 5.002, 6.671], [9.998, 2.42, 11.799], [4.92, 1.088, 11.22], [2.15, 1.306, 15.103], [9.667, 4.363, 6.076], [8.791, 8.791, 8.219], [0.535, 1.184, 11.927], [9.619, 6.216, 7.739], [8.195, 3.984, 6.696], [3.494, 5.626, 10.173], [8.882, 0.385, 5.124], [7.023, 5.058, 6.34], [9.837, 3.064, 10.334], [2.601, 3.229, 5.86], [5.094, 2.364, 12.188], [7.209, 3.608, 10.731], [2.325, 1.642, 5.96], [5.955, 4.582, 18.519], [7.65, 1.052, 5.97], [2.015, 2.809, 14.492], [9.894, 7.629, 8.475], [9.137, 7.08, 12.407], [5.708, 5.776, 6.928], [1.197, 8.036, 6.2], [0.943, 6.013, 11.297], [0.794, 8.129, 7.797], [0.125, 5.529, 6.645], [5.564, 7.017, 10.847], [8.999, 10.402, 8.225], [2.305, 1.253, 7.564], [3.211, 6.947, 12.374], [0.942, 1.291, 5.218], [7.701, 0.554, 7.522], [5.988, 5.991, 8.516], [3.509, 1.893, 8.47], [6.414, 0.643, 10.684], [8.509, 1.682, 12.048], [2.526, 5.746, 11.507], [0.524, 9.231, 5.347], [9.059, 8.641, 12.872], [0.479, 0.142, 13.174], [10.489, 3.57, 12.861], [8.339, 3.732, 8.293], [1.425, 4.059, 13.59], [3.242, 3.494, 8.48], [4.696, 9.592, 7.036], [5.389, 7.23, 6.266], [7.774, 2.646, 5.917], [4.857, 0.524, 6.335], [4.173, 8.086, 6.944], [8.974, 5.456, 10.355], [3.883, 7.493, 8.438], [3.593, 0.827, 5.351], [8.527, 3.969, 9.895], [7.676, 3.594, 16.821], [9.927, 6.505, 11.095], [1.544, 5.079, 7.305], [6.196, 0.616, 5.437], [8.43, 8.504, 16.971], [3.857, 1.333, 9.978], [10.078, 7.716, 10.055], [0.556, 6.672, 5.579], [8.943, 0.384, 9.778], [2.483, 4.336, 12.356], [10.387, 0.167, 5.704], [2.803, 8.039, 6.083], [2.924, 4.26, 7.075], [7.967, 0.427, 11.082], [10.269, 0.291, 7.315], [4.999, 2.761, 20.378], [8.482, 1.061, 21.112], [6.104, 4.547, 22.052], [2.652, 9.628, 17.667], [1.829, 6.293, 23.029], [6.543, 5.898, 15.952], [3.58, 8.602, 15.257], [1.405, 2.726, 19.34], [7.094, 7.837, 15.62], [2.534, 6.804, 15.441], [5.085, 3.258, 16.245], [8.556, 7.928, 21.036], [9.514, 1.044, 22.806], [10.032, 2.748, 18.249], [0.567, 8.144, 15.732], [6.102, 1.046, 22.059], [8.3, 2.794, 23.153], [3.158, 8.045, 22.99], [6.992, 6.299, 21.434], [9.819, 3.809, 15.407], [5.863, 8.079, 13.836], [1.829, 9.79, 23.032], [4.09, 8.069, 21.204], [6.992, 2.796, 21.434], [6.684, 1.818, 16.065], [8.298, 6.289, 23.149], [8.54, 1.052, 16.736], [3.676, 0.818, 15.469], [7.122, 2.734, 14.31], [3.525, 7.643, 19.218], [9.516, 4.545, 22.794], [0.952, 1.102, 16.237], [8.014, 4.557, 15.048], [3.154, 1.042, 22.98], [0.077, 2.787, 22.09], [4.084, 5.746, 14.36], [6.992, 9.796, 21.437], [8.392, 4.636, 20.912], [2.626, 6.299, 21.201], [8.297, 9.79, 23.16], [0.076, 6.292, 22.093], [0.076, 9.79, 22.102], [6.101, 8.046, 22.061], [0.789, 4.54, 23.866], [4.083, 4.564, 21.201], [4.033, 0.996, 21.116], [5.09, 6.54, 18.483], [8.011, 4.553, 18.69], [9.86, 9.727, 15.99], [7.21, 6.604, 19.29], [9.514, 8.045, 22.802], [8.998, 8.052, 18.972], [3.156, 4.546, 22.978], [10.153, 9.863, 18.132], [2.901, 1.022, 19.501], [2.532, 9.618, 21.131], [6.002, 10.289, 15.433], [7.824, 9.778, 19.48], [1.801, 6.195, 19.152], [7.619, 2.636, 19.436], [0.788, 1.045, 23.876], [8.978, 1.008, 19.078], [2.596, 2.915, 17.778], [6.566, 5.041, 13.25], [5.092, 6.319, 20.651], [1.828, 2.792, 23.027], [0.788, 8.039, 23.874], [0.581, 7.897, 19.453], [1.54, 9.855, 19.239], [8.809, 6.393, 15.248], [0.379, 0.983, 19.86], [2.592, 2.917, 21.166], [3.926, 6.076, 16.857], [5.645, 8.251, 17.267], [9.331, 6.114, 18.034], [4.451, 9.932, 16.983], [4.948, 4.983, 15.733], [10.234, 6.51, 16.398], [4.369, 10.337, 12.157], [1.937, 0.195, 13.891], [0.869, 4.608, 19.721], [10.029, 2.36, 16.432], [4.513, 3.049, 18.249], [1.437, 6.18, 17.111], [3.571, 4.893, 19.21], [5.172, 6.512, 12.755], [8.537, 8.816, 14.424], [8.097, 9.547, 11.927], [9.918, 0.494, 14.342], [1.356, 5.452, 14.453], [6.604, 3.318, 12.436], [5.412, 1.174, 17.707], [4.564, 9.782, 13.994], [5.049, 9.792, 20.585]]}, "structure_after_r2SCAN": {"cell_angstrom": [10.5, 10.5, 29.0], "elements": "O O Si O Si Si Si O O O O Si O O O O O O O Si O Si O Si O Si Si O O Si O Si O O O O O Si O O Si O Si Si O O Si O O O O Si Si O O O Si O Si O O O O O O O O Si O Si Si O O O O O Hf O O Hf Hf Hf O O Hf O O O O O Hf O O Hf Hf Hf Hf O O O O O Hf O Hf O O O Hf O O O O O O O Hf Hf Hf Hf Hf O Hf Hf O O O O O O Hf O O Hf O O O Hf O O Hf O O O O O O Sn Ga Ga O O O Ga Sn O O Sn O O O O Ga O Sn O", "tags": "1010111001001001011010101001001001000011101110100000010011100111011000101121211111112112222112121211112112212112222211111121211111112111122111111111111111111111111111", "positions_angstrom": [[0.19, 9.129, 12.467], [4.858, 1.587, 7.593], [4.751, 6.549, 9.492], [4.294, 5.002, 6.671], [10.061, 2.345, 11.697], [4.962, 1.013, 11.136], [2.312, 1.213, 14.927], [9.667, 4.363, 6.076], [8.791, 8.791, 8.219], [0.656, 1.161, 11.756], [9.619, 6.216, 7.739], [8.195, 3.984, 6.696], [3.552, 5.601, 10.15], [8.882, 0.385, 5.124], [7.023, 5.058, 6.34], [9.877, 3.044, 10.268], [2.601, 3.229, 5.86], [5.129, 2.222, 12.19], [7.23, 3.508, 10.68], [2.325, 1.642, 5.96], [6.206, 4.397, 18.272], [7.65, 1.052, 5.97], [2.115, 2.734, 14.355], [9.894, 7.629, 8.475], [9.202, 7.039, 12.343], [5.708, 5.776, 6.928], [1.197, 8.036, 6.2], [0.971, 5.938, 11.21], [0.794, 8.129, 7.797], [0.125, 5.529, 6.645], [5.581, 7.06, 10.796], [8.999, 10.402, 8.225], [2.305, 1.253, 7.564], [3.212, 6.906, 12.349], [0.942, 1.291, 5.218], [7.701, 0.554, 7.522], [5.988, 5.991, 8.516], [3.509, 1.893, 8.47], [6.468, 0.631, 10.591], [8.6, 1.596, 11.985], [2.551, 5.709, 11.451], [0.524, 9.231, 5.347], [9.156, 8.617, 12.704], [0.623, 0.098, 12.982], [10.518, 3.471, 12.804], [8.339, 3.732, 8.293], [1.473, 3.965, 13.474], [3.242, 3.494, 8.48], [4.696, 9.592, 7.036], [5.389, 7.23, 6.266], [7.774, 2.646, 5.917], [4.857, 0.524, 6.335], [4.173, 8.086, 6.944], [8.962, 5.408, 10.355], [3.883, 7.493, 8.438], [3.593, 0.827, 5.351], [8.545, 3.926, 9.875], [7.852, 3.402, 16.568], [9.961, 6.444, 11.039], [1.544, 5.079, 7.305], [6.196, 0.616, 5.437], [8.618, 8.373, 16.731], [3.865, 1.313, 9.957], [10.098, 7.687, 10.043], [0.556, 6.672, 5.579], [9.017, 0.391, 9.755], [2.513, 4.27, 12.244], [10.387, 0.167, 5.704], [2.803, 8.039, 6.083], [2.924, 4.26, 7.075], [8.006, 0.389, 11.015], [10.269, 0.291, 7.315], [5.227, 2.57, 20.083], [8.714, 0.863, 20.805], [6.346, 4.354, 21.731], [2.834, 9.424, 17.379], [2.071, 6.1, 22.708], [6.674, 5.751, 15.792], [3.747, 8.505, 15.046], [1.612, 2.568, 19.048], [7.302, 7.7, 15.401], [2.684, 6.758, 15.229], [5.268, 3.11, 15.984], [8.807, 7.732, 20.72], [9.756, 0.852, 22.486], [10.194, 2.662, 18.023], [0.759, 7.92, 15.43], [6.344, 0.854, 21.738], [8.542, 2.601, 22.832], [3.4, 7.852, 22.669], [7.234, 6.106, 21.113], [10.013, 3.888, 15.372], [6.004, 7.967, 13.672], [2.071, 9.598, 22.712], [4.337, 7.879, 20.895], [7.234, 2.603, 21.113], [6.886, 1.659, 15.844], [8.54, 6.096, 22.828], [8.748, 0.919, 16.519], [3.834, 0.703, 15.266], [7.3, 2.628, 14.105], [3.778, 7.46, 18.924], [9.758, 4.352, 22.473], [1.13, 0.992, 16.066], [8.082, 4.466, 14.863], [3.396, 0.85, 22.659], [0.319, 2.594, 21.77], [4.15, 5.573, 14.153], [7.234, 9.604, 21.116], [8.639, 4.428, 20.593], [2.888, 6.105, 20.898], [8.54, 9.598, 22.839], [0.318, 6.099, 21.772], [0.318, 9.598, 21.781], [6.344, 7.854, 21.74], [1.031, 4.347, 23.546], [4.331, 4.385, 20.896], [4.27, 0.8, 20.794], [5.355, 6.365, 18.183], [8.286, 4.34, 18.411], [10.102, 9.514, 15.76], [7.483, 6.423, 18.989], [9.756, 7.852, 22.482], [9.249, 7.802, 18.642], [3.398, 4.354, 22.658], [10.387, 9.643, 17.854], [3.128, 0.829, 19.178], [2.779, 9.434, 20.821], [6.174, 10.192, 15.189], [8.063, 9.576, 19.182], [2.056, 6.031, 18.845], [7.822, 2.41, 19.136], [1.031, 0.852, 23.555], [9.182, 0.804, 18.777], [2.804, 2.763, 17.495], [6.608, 4.946, 13.138], [5.343, 6.133, 20.341], [2.07, 2.599, 22.706], [1.03, 7.846, 23.553], [0.823, 7.692, 19.174], [1.742, 9.674, 18.963], [8.914, 6.285, 14.951], [0.593, 0.811, 19.539], [2.822, 2.729, 20.847], [4.114, 5.986, 16.613], [5.858, 8.137, 17.022], [9.541, 5.873, 17.651], [4.645, 9.802, 16.776], [5.068, 4.835, 15.498], [10.495, 5.957, 15.917], [4.45, 10.188, 11.976], [2.088, 0.133, 13.682], [1.123, 4.454, 19.438], [10.202, 2.262, 16.198], [4.72, 2.914, 17.982], [1.642, 5.996, 16.847], [3.828, 4.716, 18.903], [5.225, 6.433, 12.639], [8.686, 8.788, 14.259], [8.117, 9.481, 11.808], [10.093, 0.436, 14.174], [1.354, 5.383, 14.313], [6.63, 3.208, 12.362], [5.615, 1.032, 17.467], [4.723, 9.689, 13.808], [5.292, 9.604, 20.256]]}, "run_times": ["melt and quench of 2 cells with the learned potential PET-MAD, 64 runs (166 atoms): 2,485 to 5,979 s each on 4 vCPUs (AMD EPYC, Intel Xeon).", "r²SCAN relaxation, 128 runs (166 atoms): 150 to 1,558 s each on 16 vCPUs (AMD EPYC, Intel Xeon).", "HSE06 single point, 4 runs (166 atoms): 434 to 637 s each on 16 vCPUs (AMD EPYC)."]}